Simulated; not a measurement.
{"formula": "Nb6MnRh", "space_group": "Pm-3", "property": "electric field gradients and quadrupole couplings", "method": {"name": "r²SCAN", "program": "dft", "known_error": "In our tests on 74 crystals, none a known magnet or with a U, 83 quadrupole couplings lay typically 10% from the measured ones, but small ones can be far off, and in four salts with nearly degenerate d orbitals Fe's Mössbauer splittings were mostly 1.6 to 3 times too large."}, "notes": ["The gradients are for atoms at rest. Vzz is the tensor's principal value of largest size. A coupling is the size of eQVzz/h, for the isotope's tabulated quadrupole moment Q (Stone, IAEA, INDC(NDS)-0833, 2021).", "The gradients are those of the magnetic state, whose order, uneven filling of the orbitals or slight distortion can give a site a gradient or an asymmetry that the structure's symmetry forbids. Where it makes a site's atoms differ, the largest is given. An NQR line leaves out the hyperfine field of that order, which would split it.", "The remaining notes are on the crystal's structure and ground state.", "r²SCAN can give a metal moments that are too large, or that the real one lacks, and can choose the wrong order."], "values": {"sites": {"Nb": {"Vzz_1e21_V_per_m2": 10.9, "asymmetry": 0.13, "Vzz_axis": "along ⟨100⟩ (towards a neighbouring Nb)", "isotope": "93Nb", "quadrupole_coupling_size_MHz": 84.2, "highest_NQR_line_MHz": 14.0}, "Mn": {"Vzz_1e21_V_per_m2": 0.0}, "Rh": {"Vzz_1e21_V_per_m2": 0.0}}}, "structure": {"cell": {"a": 5.153}, "sites": [["Nb", "6f", 0.2506, 0, 0.5], ["Mn", "1a", 0, 0, 0], ["Rh", "1b", 0.5, 0.5, 0.5]], "relaxed_in": "r²SCAN", "starting_structure": "a calculated one, made by putting other elements into a structure from the Materials Project or the Crystallography Open Database and relaxing it with the learned potential PET-OMat"}, "ground_state": {"method": "r²SCAN", "program": "dft", "energy_above_hull_meV_per_atom": 4, "magnetic_order": "antiferromagnetic"}, "notes_on_the_results": {"notes": ["Among the atoms of Nb, Vzz lies along 3 different directions.", "By Löwdin's projections, Nb's d orbitals hold 4.36 electrons, and dxy + dx²−y² − (dxz + dyz)/2 − dz² is −0.33, with z along the axis of Vzz. These counts move charge from anions to cations, so they compare only between sites with like neighbours, and to about 0.03 electron. A positive imbalance makes Vzz more positive, but uneven p orbitals, which aren't counted, often outweigh it."]}, "run_times": {"this_property": ["r²SCAN single point with electric field gradients, 2 runs (16 atoms, spin-polarised): 12 s (7×7×7 k-mesh) and 18 s (9×9×9 k-mesh) on 16 vCPUs (AMD EPYC).", "r²SCAN single point (16 atoms, 7×7×7 k-mesh, spin-polarised): 16 s on 16 vCPUs (AMD EPYC).", "Together these used 12 vCPU-minutes."]}}